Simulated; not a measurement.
{"formula": "BaAgAs", "space_group": "P6_3/mmc", "property": "point defect", "of": {"defect": "Ge on As's site"}, "method": {"name": "r²SCAN+rVV10 supercell at one k-point, searched from several starting structures in PBEsol, corrected for its size, and set against HSE06's band edges", "program": "VASP 6.6.1, with our DFT code for the band edges and the permittivity, and pydefect 0.10.1 for the correction", "known_error": "Twenty-four acceptors' levels were 0.26 eV from measured ones on average, and mostly too deep; formation energies were 0.5 eV off for Schottky and Frenkel pairs, nearly all in halides, and a like calculation of neutral oxygen vacancies was 0.8 eV off."}, "notes": ["Charges from +1 to −1 were calculated, in a supercell of 48 atoms whose images lie 12.0 Å apart. There, at one mean-value k-point, away from Γ, VASP relaxed nine defect structures with PBEsol, and then, with r²SCAN+rVV10, the best at each charge that the defect held. A relaxation stops, often at its first step in the second functional, once it is predicted to gain under 4 meV more in the first or 8 meV in the second, and that gain is counted. One that runs out of steps may have up to 50 meV left. The size correction (after Kumagai and Oba) uses a static permittivity of 20 to 22 by axis, from our DFT code's perturbation theory with r²SCAN. That functional gives this crystal a direct gap of only 0.41 eV, so the permittivity is a rough one, from a coarse k-mesh that avoids the points of high symmetry.", "Only the nearest neighbours are listed, so longer bonds may be left out."], "caution": "Some of these results are doubtful; see the notes after them.", "values": {"host_band_gap_eV": 0.69, "stable_charges": [0, -1], "transition_levels": [{"charges": "0/-1", "above_valence_band_eV": 0.01, "below_conduction_band_eV": 0.68, "kind": "shallow acceptor"}], "formation_energy_with_fermi_level_at_valence_band_top_eV": {"0": 0.41, "-1": 0.41}, "formation_energy_with_fermi_level_in_mid_gap_eV": 0.07, "growth_for_these_energies": {"favours_the_defect": "most", "chemical_potentials_from_elements_at_0_K_eV": {"Ge": -0.55, "As": -1.76}, "in_equilibrium_with": ["elemental Ag", "solid Ba₃As₂ (structure by analogy)", "solid Ba₂AgGe₃ (structure by analogy)"]}}, "structure": {"cell": {"a": 4.607, "c": 8.91}, "sites": [["Ba", "2a", 0, 0, 0], ["Ag", "2c", "1/3", "2/3", 0.25], ["As", "2d", "1/3", "2/3", 0.75]], "relaxed_in": "r²SCAN+rVV10", "starting_structure": "a measured one from the Crystallography Open Database"}, "ground_state": {"method": "r²SCAN+rVV10", "program": "our DFT code", "energy_above_hull_meV_per_atom": 0, "magnetic_order": "none"}, "notes_on_the_results": {"notes": ["Aligned by the mean electrostatic potential, HSE06's valence-band top lies 0.20 eV below r²SCAN+rVV10's, and its conduction-band bottom 0.19 eV above r²SCAN+rVV10's, whose gap is 0.30 eV with the supercell's settings. Unless it is said below, a deep level stays put while those edges move, so its depth changes by that edge's shift.", "The level (0/−1) is shallow: no deeper state of its hole was found by a search that began in PBEsol, and a hydrogen-like model with a calculated band mass of 0.18 free-electron masses binds it by under 0.01 eV.", "At a charge of −1, it has 3 Ag at 2.62 Å and 6 Ba at 3.46 Å, where As had 3 Ag at 2.66 Å and 6 Ba at 3.47 Å.", "With the Fermi level at the valence-band top, the formation energy is 1.02 eV at a charge of +1. By these runs that charge is never stable, and in a larger cell the defect may not keep it.", "With the Fermi level less than 0.27 eV below the conduction-band bottom its energy is below zero, so it would form until it had pushed the Fermi level back.", "The remaining notes are on the crystal's structure and ground state.", "In r²SCAN+rVV10, a gap as narrow as this crystal's is often half the real one, or less."]}, "run_times": {"this_property": ["Our DFT code, r²SCAN single point, 2 runs (6 atoms): 6 s (75 k-points) and 8 s (320 k-points) on 4 vCPUs (AMD EPYC).", "Our DFT code, r²SCAN single point with band energies, 2 runs (6 atoms, 196 k-points): 8 s (bands at 3 k-points) and 19 s (bands at 76 k-points) on 4 vCPUs (AMD EPYC).", "Our DFT code, HSE06 single point (6 atoms, 108 k-points): 23 s on 16 vCPUs (Intel Xeon).", "Our DFT code, r²SCAN single point with band energies (6 atoms, 196 k-points, bands at 4 k-points): 10 s on 4 vCPUs (Intel Xeon).", "Our DFT code, r²SCAN DFPT permittivity and Born charges with their ground state (6 atoms, 75 k-points): 5.0 min on 4 vCPUs (Intel Xeon).", "Our DFT code, r²SCAN DFPT Γ-point phonons with their ground state (6 atoms, 75 k-points): 16 min on 4 vCPUs (Intel Xeon).", "pydefect, finite-size charge corrections, 9 runs: 2 to 3 s each on 4 vCPUs, summing to 21 s.", "Its runs, timed or not, include those on the perfect crystal, and any on an element, but not those behind its hull of competing phases."]}}